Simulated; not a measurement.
{"formula": "Cs2Tl2Te2Se", "space_group": "C2/m", "property": "electric field gradients and quadrupole couplings", "method": {"name": "r²SCAN+rVV10", "program": "dft", "known_error": "In our tests on 74 crystals, 83 quadrupole couplings of various elements lay typically 10% from the measured ones, and within 25% four times in five, though small ones can be far off."}, "notes": ["The gradients are for atoms at rest. Vzz is the tensor's principal value of largest size. A coupling is the size of eQVzz/h, for the isotope's tabulated quadrupole moment Q (Stone, IAEA, INDC(NDS)-0833, 2021).", "Spin–orbit coupling is left out, which can move the gradients at and beside Tl and Te. In our tests it moved some heavy elements' by next to nothing, and Bi's in Bi₂Se₃ by over half.", "We haven't compared a gradient at Tl with measurement, so the known error doesn't cover it."], "caution": "Some of these results are doubtful; see the notes after them.", "values": {"sites": {"Cs": {"Vzz_1e21_V_per_m2": 7.29, "asymmetry": 0.19, "Vzz_axis": "at 88° to its shortest bond (to Se)", "isotope": "133Cs", "quadrupole_coupling_size_MHz": 0.605, "highest_NQR_line_MHz": 0.129}, "Tl": {"Vzz_1e21_V_per_m2": -13.8, "asymmetry": 0.74}, "Te": {"Vzz_1e21_V_per_m2": -19.1, "asymmetry": 0.09}, "Se": {"Vzz_1e21_V_per_m2": 49.4, "asymmetry": 0.03}}}, "structure": {"cell": {"a": 16.027, "b": 4.799, "c": 9.294, "beta": 123.61}, "sites": [["Cs", "4i", 0.4466, 0, 0.6762], ["Tl", "4i", 0.1923, 0, 0.085], ["Te", "4i", 0.17, 0, 0.7246], ["Se", "2a", 0, 0, 0]], "relaxed_in": "r²SCAN+rVV10", "starting_structure": "a calculated one from the Alexandria database"}, "ground_state": {"method": "r²SCAN+rVV10", "program": "dft", "energy_above_hull_meV_per_atom": 43, "magnetic_order": "none"}, "notes_on_the_results": {"notes": ["At Tl, Te and Se, a coarser mesh of k-points may change the gradient by up to a quarter, or by 0.04 × 10²¹ V/m² where it is small.", "The remaining notes are on the crystal's structure and ground state.", "The ground state's bands, in r²SCAN+rVV10, touch or overlap only slightly, and that functional can close a real gap."]}, "run_times": {"this_property": ["r²SCAN+rVV10 single point with electric field gradients, 2 runs (7 atoms): 19 s (675 k-points) and 34 s (1,296 k-points) on 16 vCPUs (Intel Xeon)."]}}